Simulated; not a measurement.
{"formula": "Na2CdGe2Se6", "space_group": "Cc", "property": "the band gap in LAK, TASK, mTASK or HLE17, semilocal stand-ins for a hybrid", "method": {"name": "a meta-GGA made for gaps, starting from the crystal as relaxed in r²SCAN+rVV10", "program": "VASP 6.6.1", "settings": {"functional": "LAK"}, "run_in": "LAK", "in_general": "Each meta-GGA is self-consistent on the ground state's structure and magnetic order, without spin–orbit coupling. Against measured gaps, our mean signed errors for s–p semiconductors and for insulators over 4.5 eV were: TASK +0.1 and −0.5 eV, mTASK +0.4 and +0.5, LAK −0.2 and −2.4, HLE17 −0.3 and −1.7, and r²SCAN −0.6 and −2.5. All were low for oxides with empty d shells, and TASK averaged −0.7 in oxides and fluorides. VASP gives the levels, and our own scripts find the band edges. Any check in GPAW calls Libxc through a wrapper of our own for LAK and HLE17, and makes some of its PAW files afresh."}, "structure": {"cell": {"a": 7.542, "b": 13.22, "c": 12.11, "beta": 98.49}, "sites": [["Na", "4a", 0, 0.0042, 0], ["Na", "4a", 0.1095, 0.3009, 0.633], ["Cd", "4a", 0.1692, 0.2515, 0.2906], ["Ge", "4a", 0.0483, 0.3599, 0.0106], ["Ge", "4a", 0.3589, 0.0228, 0.7623], ["Se", "4a", 0.0892, 0.0581, 0.2732], ["Se", "4a", 0.1279, 0.4333, 0.8438], ["Se", "4a", 0.3158, 0.3449, 0.1322], ["Se", "4a", 0.3433, 0.1884, 0.8182], ["Se", "4a", 0.3755, 0.2865, 0.4835], ["Se", "4a", 0.3898, 0.0034, 0.0697]], "relaxed_in": "r²SCAN+rVV10", "starting_structure": "a measured one from the Crystallography Open Database"}, "values": {"band_gap_in_LAK_in_eV": 2.2, "excess_of_the_least_direct_gap_over_the_band_gap_in_LAK_in_eV": 0}, "notes_on_the_results": {"notes": ["Band gap in LAK, by VASP, on the structure that r²SCAN+rVV10 gave: 2.20 eV, direct, at Γ.", "Band gap in r²SCAN+rVV10 itself, by our DFT code in the ground state: 1.91 eV, direct, at Γ."]}, "run_times": {"this_calculation": ["VASP, LAK ground state and band-edge search (22 atoms, 18 k-points): 11 min on 16 vCPUs (AMD EPYC)."]}}